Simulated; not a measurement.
{"formula": "Ca3SiAs4", "space_group": "Pnma", "property": "Bader charges", "method": {"name": "r²SCAN, with Bader's analysis of the density", "program": "our DFT code", "known_error": "In our tests on over 100 crystals, our DFT code's and VASP's mean charges of an element differed by 0.01 e in the median, and by about 0.3 e at most, in perchlorates, where our DFT code's match a calculation with all the electrons."}, "notes": ["Sites are numbered by element in the order of the structure's list, and are given only where an element's atoms differ by 0.05 e or more.", "A Bader charge is not an oxidation state: in a salt it's usually smaller, and in an alloy it also counts how the atoms share the space.", "Our own script averages the atoms' charges, and gives any maximum of the density on a bond between two like atoms of a non-metal or metalloid to those atoms.", "The remaining notes are on the crystal's structure and ground state.", "The gap in r²SCAN is typically 20 to 30% too narrow, by our tests."], "structure": {"cell": {"a": 8.023, "b": 10.215, "c": 9.441}, "sites": [["Ca", "4c", 0.1563, 0.25, 0.0838], ["Ca", "8d", 0.0435, 0.5519, 0.3092], ["Si", "4c", 0.2618, 0.25, 0.5445], ["As", "4c", 0.0314, 0.25, 0.3921], ["As", "4c", 0.1967, 0.25, 0.7789], ["As", "8d", 0.1386, 0.5445, 0.9581]], "relaxed_in": "r²SCAN", "starting_structure": "a calculated one from the Alexandria database"}, "values": {"mean_charges_e": {"Ca": 1.44, "Si": 1.19, "As": -1.38}, "charges_of_unlike_sites_e": {"As1": -1.61, "As2": -1.71, "As3": -1.1}, "mean_basin_volumes_Å3": {"Ca": 15.0, "Si": 13.0, "As": 33.9}}, "ground_state": {"method": "r²SCAN", "program": "our DFT code", "energy_above_hull_meV_per_atom": 90, "magnetic_order": "none"}, "run_times": {"this_property": ["Our DFT code, r²SCAN single point with Bader charges (32 atoms, 54 k-points): 15 s on 16 vCPUs (AMD EPYC)."]}}